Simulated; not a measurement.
{"formula": "Ba11In6O3", "space_group": "I4/mcm", "property": "pair of antisites", "of": {"defect": "Ba and In on each other's sites", "charge": 0}, "method": {"name": "r²SCAN supercell, relaxed in a fixed cell", "program": "dft", "known_error": "It wasn't checked against measurement; in our tests larger cells changed it by up to 0.52 eV, and may change it by more where the two atoms aren't neighbours or leave their sites."}, "notes": ["Two nearby atoms of unlike elements, from among Ba and In, were exchanged in a supercell of 80 atoms that repeats every 11.2 Å, and all atoms were relaxed in the fixed cell.", "An element's sites are numbered in the order in which the structure lists them."], "structure": {"cell": {"a": 15.482, "c": 11.21}, "sites": [["Ba", "4c", 0, 0, 0], ["Ba", "8h", 0.2305, 0.7305, 0], ["Ba", "16i", 0.1261, 0.1261, 0.25], ["Ba", "16l", 0.1256, 0.6256, 0.2971], ["In", "8h", 0.0656, 0.5656, 0], ["In", "16k", 0.0008, 0.7571, 0], ["O", "4a", 0, 0, 0.25], ["O", "8e", 0.25, 0.25, 0.25]], "relaxed_in": "r²SCAN", "starting_structure": "a calculated one from the Materials Project"}, "values": {"energy_to_exchange_two_nearby_atoms_eV": 1.32}, "ground_state": {"method": "r²SCAN", "program": "dft", "energy_above_hull_meV_per_atom": 0, "magnetic_order": "none"}, "notes_on_the_results": {"notes": ["The cheapest pair that stays exchanged is Ba4–In1 (3.58 Å), whose exchange takes 1.32 eV.", "The mean distance to the atoms that were nearest to each site goes from 2.77 to 3.97 Å with In on Ba4's site (1 O) and from 3.04 to 3.40 Å with Ba on In1's site (3 In). The distances that shorten by 0.4 Å or more, to under 3.6 Å, are 2 In–In from 3.63 to 3.14 Å and 2 In–In from 3.85 to 3.15 Å. In all, 1 In and 1 Ba move by 0.8 to 1.0 Å.", "A learned potential (PET-OMat) gave DFT its first guesses, and found no other low minimum by pushing the atoms around this pair, leaving aside any in which it goes back. Also relaxed: Ba4–In1 (3.85 Å), 0.89 eV higher; Ba4–In2 (4.36 Å), 1.50 eV higher. Part of that comparison is only on the relaxation's coarser k-points. Ba4–In2 (3.63 Å) doesn't count, since on relaxing one of the two atoms goes back to its own site. Ba4–In2 (4.36 Å), which is much dearer, fails a check, so its own energy is unsure. Of the 53 atoms over 5.1 Å away, it moves 1 by more than the 0.5 Å that is allowed. The largest such move is In's 0.52 Å, so the supercell may be too small for it, or the crystal unstable. Further pairs were relaxed only with that potential, which puts Ba2–In1 (3.61 Å), Ba1–In1 (6.80 Å), Ba3–In1 (6.28 Å) and 5 more higher, though it can misrank them."]}, "run_times": {"this_property": ["The learned potential PET-OMat, relaxations of a supercell with an antisite pair, 2 runs (80 atoms): 38 s (1 defect position) and 63 s (11 defect positions) on 16 vCPUs.", "r²SCAN relaxation in a fixed cell, 6 runs (80 atoms, 8 k-points): from 78 s (5 steps) to 5.2 min (13 steps) on 16 vCPUs (AMD EPYC), summing to 16 min.", "r²SCAN single point, 4 runs: from 29 s (40 atoms, 16 k-points) to 6.5 min (80 atoms, 54 k-points) on 16 vCPUs (AMD EPYC), summing to 13 min.", "Together these used 8.3 vCPU-hours.", "Its runs, timed or not, include those on the perfect crystal."]}}